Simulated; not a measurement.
{"what": "Modifying a surface, as before an etch: added F, on bare W(110)", "coverage": "4 F atoms in the cell, which is 4.7 per nm², or 1/3 for each (1×1) cell of the unreconstructed face", "series": "The coverage changes, through 1, 3, 4, 6, 9, 12, 18 and 24 in the cell.", "method": "Plane-wave PAW DFT in our DFT code, with a smooth cutoff centred on 570 eV, a shifted 4×4 mesh, a dipole correction, and Gaussian smearing of 0.2 eV, extrapolated to zero. Slabs and gases were relaxed in r²SCAN+rVV10. RPBE and rev-vdW-DF2 are single points on the r²SCAN+rVV10 structures and lattice, and of those only rev-vdW-DF2 has dispersion. The cell keeps the untreated lattice, so a modified layer can be strained. Energies have no zero-point, thermal or spin–orbit terms, and none is a barrier. Each slab's energy had a search for lower electronic states, spin-polarised ones included. Each gas is the lowest of a few shapes, in each functional's own lowest spin, which needn't be the measured ground state.", "starting_surface": "W₆₀, over 84.8 Å². The slab was cut from the bulk crystal, with 5 atomic layers. The lowest 2 are held at the bulk's places.", "search": "Basin hopping with short anneals, on the learned potentials PET-MAD-XS and PET-MAD-S (1.6), which have no spin, tried 7,363 structures, with the added atoms on the surface, in its bonds and beneath it. The lowest structures with other added elements were also tried here, first on a learned potential. The surface's own atoms could move, but none was added or lost. A structure didn't count if a molecule had come off, if two like added atoms had bonded, if one lay among the held atoms, or if it stood over 6 Å above the starting top. DFT calculated 16 of them and relaxed 12, with PET-MAD-S choosing the optimiser's steps. DFT ranked them without spin, apart from the few that had a search for lower states. The lowest in this cell needn't be the real surface's form, nor one that it can reach.", "known_errors": "This kind's check against measurements passed for structures, and missed for energies and levels. In r²SCAN+rVV10, 25 bond lengths of adatoms on metals, Si and Ge were off by a mean 1.3% (0.03 Å), and the commonest site was right in all 30 layers, though for I on Ni(100) the lowest structure was a rebuilt one, and not the measured overlayer. It overbound H, O, Cl and I on metals by a mean 12% of the bond to the free atom (0.41 eV in 14 cases, against a mark of 8%), and by 28% in the four with a halogen. On those 14, rev-vdW-DF2 erred by 12% and RPBE by 5%. They take the lowest calculated coverage, which can be below the measured one. In r²SCAN+rVV10, eight changes of a work function, ionisation energy or electron affinity were off by a mean 38% (0.51 eV, against a mark of 25%), and 11 of 12 measured signs were right. The largest error was 87% (2.6 eV), for O on diamond, where the search found a rebuilt layer that the real surface needn't have. Against nine measured enthalpies of reactions among main-group gases, the bare electronic energies were off by a mean 2% (0.16 eV) in r²SCAN+rVV10, 8% in RPBE, 5% in rev-vdW-DF2 and 2% in HSE06. Against four of tungsten's fluorides, which also lack spin–orbit coupling, r²SCAN+rVV10 overbound by a mean 7% (0.9 eV). Removal energies haven't been checked against measurements, and aren't etch rates. They can jump by several eV between coverages, with how well the hole heals. Of about 1,600 whose remaining atoms another calculation also reached, a fifth were over 10% lower with the rest in its lowest known form. RPBE's removal energies can be far below the others'. In one test each on Si, TiN and HfO₂, relaxing the slabs in RPBE at its own volume raised them by 1, 5 and 19% (up to 0.65 eV), which closed under a fifth of that difference. A second search, twice as hard and from another seed, ended over 0.05 eV a cell above or below the first in 3 of 78 plain overlayers, and in 33 of 76 rebuilt layers. Those 33 differed by a median 3% of the mean reaction energy (0.04 eV), and four by over 10%. On the same structures and one k-point, VASP differed from our DFT code by a mean 0.7% in both 173 reaction energies (0.01 eV) and 100 removal energies (0.03 eV).", "lowest_structure_in_r²SCAN+rVV10": "The added atoms lie on the surface, and break none of its back bonds.", "reaction_energies_eV (negative is downhill)": [{"reaction": "1/2 F₂(g) → F(surface)", "mean_from_the_starting_surface": {"r²SCAN+rVV10": -4.19, "RPBE": -3.5, "rev-vdW-DF2": -3.91}, "methods_on_its_sign": "they agree", "mean_from_3_to_4_in_the_cell": {"r²SCAN+rVV10": -4.18, "RPBE": -3.4, "rev-vdW-DF2": -3.88}}, {"reaction": "F(g) → F(surface)", "mean_from_the_starting_surface": {"r²SCAN+rVV10": -5.05, "RPBE": -4.48, "rev-vdW-DF2": -5.09}, "methods_on_its_sign": "they agree"}, {"reaction": "HF(g) → F(surface) + 1/2 H₂(g)", "mean_from_the_starting_surface": {"r²SCAN+rVV10": -1.38, "RPBE": -0.8, "rev-vdW-DF2": -1.2}, "methods_on_its_sign": "they agree"}], "taking_off_an_atom": {"about": "The energy to take one atom of the surface into the gas, alone or with ligands from within 5 Å. PET-MAD-S ranked up to 12 unlike atoms that have enough within that reach, mostly with only their own and the nearest others, and DFT relaxed what the easiest of those left behind. That had no further search, so each value is an upper bound on its reaction's energy in this cell. A lone atom was taken from a modified site. Bonds and moves are net changes, since a like atom can drop into the hole. Only these products were tried.", "from_this_surface": [{"leaves_as": "W(g)", "its_unpaired_electrons_in_r²SCAN+rVV10": 6, "energy_eV": {"r²SCAN+rVV10": 8.74, "RPBE": 7.74, "rev-vdW-DF2": 8.99}, "methods_on_the_sign": "they agree", "bonds_cut": {"W–W": 6, "W–F": 1}, "atoms_tried": 4, "largest_move_of_the_rest_Å": 1.7}, {"leaves_as": "WF₄(g)", "its_unpaired_electrons_in_r²SCAN+rVV10": 0, "energy_eV": {"r²SCAN+rVV10": 7.91, "RPBE": 5.29, "rev-vdW-DF2": 6.95}, "methods_on_the_sign": "they agree", "bonds_cut": {"W–W": 6, "W–F": 8}, "its_ligands": "It had 2 of its 4 ligands, and took 2 from other atoms.", "atoms_tried": 3, "largest_move_of_the_rest_Å": 0.15}], "from_the_starting_surface": [{"leaves_as": "W(g)", "its_unpaired_electrons_in_r²SCAN+rVV10": 6, "energy_eV": {"r²SCAN+rVV10": 10.45, "RPBE": 9.5, "rev-vdW-DF2": 10.59}, "methods_on_the_sign": "they agree", "bonds_cut": {"W–W": 6}, "atoms_tried": 1, "largest_move_of_the_rest_Å": 0.06}]}, "the_modified_layer": {"about": "All in r²SCAN+rVV10, as means over each group. For the surface's own atoms, two numbers are the values before and after the modification. Bonds are judged by distance. A back bond joins two of the starting surface's atoms, other than H and terminal groups, and counts as broken once it's 25% longer or another atom has gone into it. ICOHP (more negative for a stronger covalent bond, and not a bond energy) and the bond order ICOBI come from our DFT code's own, still provisional projection, and compare only between bonds of the same elements. Bader's charges are left out where their basins are in doubt. Löwdin's depend on the projection, and show only trends.", "added_atoms": [{"atoms": "2 F, bonded to 3 W", "height_over_those_Å": 1.44, "Bader_charge_e": -0.74, "Löwdin_charge_e": -0.47, "F–W": {"length_Å": 2.256, "range_Å": [2.1, 2.42], "ICOHP_eV": -2.02, "ICOBI": 0.21}}, {"atoms": "2 F, bonded to 2 W", "height_over_those_Å": 1.55, "Bader_charge_e": -0.72, "Löwdin_charge_e": -0.47, "F–W": {"length_Å": 2.11, "ICOHP_eV": -2.96, "ICOBI": 0.31}}], "lowest_and_highest_added_atom_over_the_starting_top_Å": [1.47, 1.62], "mean_distance_to_the_nearest_like_added_atom_Å": {"F": 2.69}, "the_surface's_atoms": [{"atoms": "6 W, bonded to 1 F of the added atoms", "rise_Å": 0.01, "Bader_charge_e": [-0.07, 0.22], "change_of_Löwdin_charge_e": 0.17, "back_bonds_an_atom": {"before": 6.0, "kept": 6.0}, "kept_back_bonds": {"to": "W", "length_Å": [2.717, 2.727], "ICOHP_eV": [-2.6, -2.46], "ICOBI": [0.621, 0.58]}}, {"atoms": "2 W, bonded to 2 F of the added atoms", "rise_Å": 0.1, "Bader_charge_e": [-0.07, 0.34], "change_of_Löwdin_charge_e": 0.25, "back_bonds_an_atom": {"before": 6.0, "kept": 6.0}, "kept_back_bonds": {"to": "W", "length_Å": [2.717, 2.753], "ICOHP_eV": [-2.6, -2.36], "ICOBI": [0.622, 0.565]}}], "broken_back_bonds_in_the_cell": 0}, "levels_eV": {"work_function_before_and_after": {"r²SCAN+rVV10": [4.93, 5.02], "RPBE": [4.64, 4.74], "rev-vdW-DF2": [5.0, 5.13]}, "its_change": {"r²SCAN+rVV10": 0.09, "RPBE": 0.1, "rev-vdW-DF2": 0.13}}, "other_structures": {"others_that_r²SCAN+rVV10_relaxed_to_within_0.01_to_0.2_eV_a_cell": 8, "some_with_other_sites_or_bonds (which needn't be the next lowest)": [{"r²SCAN+rVV10_energy_above_this_one_eV_a_cell": 0.18, "added_atoms": "3 F bonded to 3 W; 1 F bonded to 2 W. Broken bonds of the surface's own: 0."}]}, "structure": {"about": "Relaxed in r²SCAN+rVV10, in Cartesian Å, and without its 36 deepest atoms.", "cell": [[10.485, 0.0, 0.0], [-3.813, 8.088, 0.0], [0.0, 0.0, 28.0]], "added": ["F 1.85 2.05 12.49", "F 4.34 3.34 12.49", "F 10.00 0.72 12.35", "F 6.68 4.67 12.35"], "others": ["W 4.69 4.79 10.97", "W 1.50 0.61 10.97", "W 1.81 3.41 10.90", "W 4.39 1.98 10.90", "W 5.21 7.40 10.89", "W -2.83 6.08 10.89", "W 0.00 7.44 10.85", "W 2.39 6.04 10.85", "W 9.45 2.09 10.85", "W 7.23 3.30 10.85", "W -0.44 4.70 10.84", "W 6.64 0.69 10.84", "W 2.86 1.34 8.74", "W 3.34 4.05 8.74", "W 6.19 5.40 8.74", "W -3.81 8.08 8.74", "W 5.71 2.71 8.73", "W 0.48 2.69 8.73", "W 3.82 6.73 8.70", "W -1.44 6.75 8.70", "W 8.11 1.33 8.69", "W -1.91 4.06 8.69", "W 1.43 8.08 8.69", "W 0.95 5.40 8.69"]}, "run_times": ["r²SCAN+rVV10 relaxation of the starting surface in our DFT code, with other functionals' single points (60 atoms): 1,754 s on 16 vCPUs (AMD EPYC).", "r²SCAN+rVV10 relaxations of a gas in our DFT code, with other functionals' single points, 6 runs (1 to 5 atoms): 29 to 1,851 s each on 8 vCPUs (AMD EPYC).", "relaxations with the treatment undone, on the learned potential PET-MAD-S (1.6): 15 s on 32 vCPUs (Intel Xeon).", "r²SCAN+rVV10 relaxations of the surfaces that products leave behind, in our DFT code, with other functionals' single points, 2 runs (59 to 63 atoms): 633 to 2,342 s each on 32 vCPUs (AMD EPYC).", "basin hopping on the learned potentials PET-MAD-XS and PET-MAD-S (1.6), 2 runs (64 atoms): 487 to 651 s each on 16 vCPUs (AMD EPYC, Intel Xeon).", "r²SCAN+rVV10 relaxations of a coverage's candidates in our DFT code, with other functionals' single points (64 atoms): 5,604 s on 32 vCPUs (AMD EPYC).", "relaxations with a learned potential, and not DFT (64 atoms): 2 s on one shared H100."]}